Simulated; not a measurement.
{"formula": "V2RhAu", "space_group": "P4/mmm", "property": "orbital make-up of the electronic states", "method": {"name": "r²SCAN, with Löwdin's projections of the states", "program": "our DFT code", "known_error": "In our tests on 61 crystals, our DFT code and VASP agreed within 0.05 eV on a centre and 1 point on a share nine times in ten, but another choice of orbitals often changes a share by 10 to 60% of itself, and typically moves a centre by 0.1 eV, or by 0.3 for an early metal's d and 0.7 for a metal's p."}, "notes": ["Our DFT code projects the states on free atoms' orbitals, made orthogonal by Löwdin's method, and our own script averages over energy, so counts and shares are approximate.", "A shell's centre is the mean energy of the middle 80% of its filled states, over all its element's atoms, and its marks are the means around their 10% and 90% points. Its count includes its share of the bonds, so a formally empty shell has one too.", "Energies are from the Fermi level, and states are counted down to −12 eV, or −17 for V 3d. A shell may have gaps between its marks, so its centre is a mean and needn't be a level. Weight in a distant band can pull a mark far out, and the centre too.", "Densities of states are of both spins, and are converged to about 5%, except beside narrow peaks and in dips. Those at the Fermi level are averaged over about 0.1 eV, so beside a steep edge they take in its tail.", "The rest of the states lies in shells that aren't named, such as most elements' outer s, or in no orbital, as between the atoms. Most metals' empty p shells aren't projected on, so their neighbours' counts and shares take in part of that weight.", "These states are calculated without spin–orbit coupling, which would split Au 5d.", "The remaining notes are on the crystal's structure and ground state.", "r²SCAN can give a metal moments that are too large, or that the real one lacks, and can choose the wrong order."], "values": {"filled_shells": {"V 3d": {"electrons_per_atom": 3.9, "centre_eV": -1.61, "lower_mark_eV": -4.9, "upper_mark_eV": -0.3}, "Rh 4d": {"electrons_per_atom": 8.3, "centre_eV": -2.89, "lower_mark_eV": -5.4, "upper_mark_eV": -1.2}, "Au 5d": {"electrons_per_atom": 9.5, "centre_eV": -5.75, "lower_mark_eV": -6.5, "upper_mark_eV": -3.4}}, "states_at_the_fermi_level_per_eV_per_atom": 0.83, "mean_states_per_eV_per_atom_in_ranges_from_the_fermi_level": {"−1.5 to 0 eV": 1.1, "−0.3 to 0 eV": 0.86, "0 to 0.3 eV": 0.84, "0 to 1.5 eV": 0.76}, "shares_at_the_fermi_level_percent": {"V 3d": 69, "Rh 4d": 17, "Au 5d": 5, "the rest": 9}, "states_at_the_fermi_level_per_eV_per_atom_of_its_element": {"V 3d": 1.15, "Rh 4d": 0.55, "Au 5d": 0.18}}, "structure": {"cell": {"a": 3.851, "c": 3.897}, "sites": [["V", "2e", 0, 0.5, 0.5], ["Rh", "1a", 0, 0, 0], ["Au", "1c", 0.5, 0.5, 0]], "relaxed_in": "r²SCAN", "starting_structure": "a calculated one from the Alexandria database"}, "ground_state": {"method": "r²SCAN", "program": "our DFT code", "energy_above_hull_meV_per_atom": 78, "magnetic_order": "antiferromagnetic"}, "notes_on_the_results": {"notes": ["Within 1.5 eV of the Fermi level the density of states, per eV and atom and averaged over about 0.1 eV, is highest (1.40) at the upper end of that range. Within 1.5 eV of the Fermi level it is lowest (0.29) at +1.25 eV."]}, "run_times": {"this_property": ["Our DFT code, r²SCAN single point with density of states (4 atoms, 9×9×9 k-mesh, 17×17×17 k-mesh for the density of states, spin-polarised): 14 s on 16 vCPUs (AMD EPYC)."]}}